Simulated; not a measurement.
{"formula": "Sr3Cu3(PO4)4", "space_group": "C2/c", "property": "electronic permittivity and Born charges", "method": {"name": "HSE06 perturbation theory, with the ions held, on the structure from r²SCAN, in its magnetic order", "program": "dft", "known_error": "In our tests of HSE06 on 15 magnetic insulators, beside four in which it gave no value or didn't finish, the electronic permittivity was typically 6% from the measured one, and no crystal's mean error was much over 10%, except in two compounds of Eu, whose values were 20 and 51% too high."}, "notes": ["The indices and the reflectance, at normal incidence, hold well below the gap and above the vibrations, and the polarisability is by Clausius and Mossotti's relation. A single permittivity is a mean over directions, and the single index and the reflectance follow from the mean electronic permittivity. The principal indices are listed lowest first, and the birefringence is their spread.", "Tensors have x along a and y in the plane of a and b, and a Born tensor is that of the atom at its site's listed position, with a row for each direction of the field. An element's sites are numbered in the structure's order.", "The structure's stability wasn't tested in HSE06.", "The remaining notes are on the crystal's structure and ground state.", "r²SCAN can choose the wrong magnetic order, or give one to a crystal that really has none."], "caution": "Some of these results are doubtful; see the notes after them.", "structure": {"cell": {"a": 18.144, "b": 4.923, "c": 17.304, "beta": 117.23}, "sites": [["Sr", "4e", 0, 0.215, 0.25], ["Sr", "8f", 0.1518, 0.1922, 0.138], ["Cu", "4c", 0.25, 0.25, 0], ["Cu", "8f", 0.1014, 0.2393, 0.4701], ["P", "8f", 0.018, 0.2991, 0.6009], ["P", "8f", 0.2198, 0.2436, 0.3808], ["O", "8f", 0.0067, 0.3903, 0.1133], ["O", "8f", 0.0485, 0.1504, 0.6872], ["O", "8f", 0.063, 0.1889, 0.9702], ["O", "8f", 0.0913, 0.2877, 0.5768], ["O", "8f", 0.1351, 0.2897, 0.3783], ["O", "8f", 0.2146, 0.0726, 0.5443], ["O", "8f", 0.2189, 0.3232, 0.296], ["O", "8f", 0.2486, 0.0542, 0.9043]], "relaxed_in": "r²SCAN", "starting_structure": "a calculated one from the Materials Project"}, "values": {"electronic_permittivity": 2.82, "refractive_index": 1.68, "principal_refractive_indices": [1.653, 1.674, 1.708], "birefringence": 0.056, "reflectance_below_the_gap": 0.064, "electronic_polarisability_Å3_per_formula_unit": 30.9, "electronic_permittivity_tensor": [[2.87, 0, -0.08], [0, 2.8, 0], [-0.08, 0, 2.78]], "born_charges_e": [{"site": "Sr1", "mean": 2.6, "tensor": [[2.33, 0, -0.02], [0, 2.24, 0], [-0.27, 0, 3.23]]}, {"site": "Sr2", "mean": 2.56, "tensor": [[2.55, -0.08, 0.01], [-0.04, 2.51, -0.09], [0.02, 0.09, 2.6]]}, {"site": "Cu1", "mean": 1.94, "tensor": [[1.56, 0.21, -0.5], [0.16, 2.66, 0.21], [-0.45, 0.09, 1.61]]}, {"site": "Cu2", "mean": 2.06, "tensor": [[2.52, -0.18, -0.16], [-0.25, 1.81, -0.22], [-0.05, -0.13, 1.87]]}, {"site": "P1", "mean": 3.42, "tensor": [[3.57, -0.26, 0], [0, 3.61, 0.05], [-0.22, -0.26, 3.09]]}, {"site": "P2", "mean": 3.57, "tensor": [[3.7, 0.09, 0.17], [0.09, 3.53, 0.23], [-0.08, -0.31, 3.48]]}, {"site": "O1", "mean": -1.78, "tensor": [[-1.58, -0.48, -0.12], [-0.37, -2.4, 0.15], [-0.1, 0.05, -1.36]]}, {"site": "O2", "mean": -1.72, "tensor": [[-1.35, -0.1, 0.29], [-0.11, -1.74, 0.54], [0.35, 0.65, -2.05]]}, {"site": "O3", "mean": -1.69, "tensor": [[-1.6, 0.32, -0.5], [0.38, -1.78, 0.34], [-0.44, 0.24, -1.69]]}, {"site": "O4", "mean": -1.78, "tensor": [[-2.53, 0.15, 0.52], [0.16, -1.45, -0.09], [0.63, 0, -1.36]]}, {"site": "O5", "mean": -1.74, "tensor": [[-2.72, 0.07, 0.04], [0.1, -0.99, -0.07], [0.06, -0.04, -1.49]]}, {"site": "O6", "mean": -1.75, "tensor": [[-1.69, -0.01, -0.39], [-0.03, -1.88, -0.6], [-0.28, -0.36, -1.69]]}, {"site": "O7", "mean": -1.74, "tensor": [[-1.47, -0.25, 0.31], [-0.21, -1.26, 0.05], [0.37, 0.14, -2.49]]}, {"site": "O8", "mean": -1.69, "tensor": [[-1.34, -0.23, 0.11], [-0.21, -2.41, -0.44], [0.11, -0.54, -1.33]]}]}, "ground_state": {"method": "r²SCAN", "program": "dft", "energy_above_hull_meV_per_atom": 6, "magnetic_order": "antiferromagnetic"}, "notes_on_the_results": {"notes": ["Where the gap without exact exchange is narrow or closed, as it is here, HSE06's electronic permittivity can be far off.", "The remaining notes are on the crystal's structure and ground state.", "Without a U, the gap in r²SCAN of a compound with moments on an open d shell can be several times too narrow."]}, "run_times": {"this_property": ["HSE06 single point (104 atoms, 15 k-points, spin-polarised): 9.9 min on 16 vCPUs (Intel Xeon).", "HSE06 DFPT permittivity and Born charges with their ground state (104 atoms, 15 k-points, further k-points of its own for the field's response, spin-polarised): 56 min on 32 vCPUs (AMD EPYC).", "Together these used 32 vCPU-hours."]}}